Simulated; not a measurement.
{"formula": "LiCa3Si2N5", "space_group": "C2/c", "property": "band gap under pressure", "method": {"name": "r²SCAN, from cells of slightly less and more volume with the shape and atoms relaxed, at 0 K", "program": "dft", "known_error": "In our tests of r²SCAN on nine mostly stiff crystals without moments, the gap's dE/d ln V was on average 1.0 eV from the measured one and its dE/dP 7 meV per GPa, though a soft crystal's error per GPa can be many times that."}, "notes": ["The remaining notes are on the crystal's structure and ground state.", "The gap in r²SCAN is typically 20 to 30% too narrow, by our tests."], "structure": {"cell": {"a": 5.144, "b": 20.377, "c": 10.343, "beta": 91.19}, "sites": [["Li", "4e", 0, 0.1274, 0.25], ["Li", "4e", 0, 0.656, 0.25], ["Ca", "8f", 0.2456, 0.2851, 0.1455], ["Ca", "8f", 0.246, 0.0899, 0.6441], ["Ca", "8f", 0.2488, 0.4811, 0.632], ["Si", "8f", 0.1902, 0.1966, 0.452], ["Si", "8f", 0.2029, 0.3952, 0.9618], ["N", "8f", 0.1265, 0.3717, 0.5771], ["N", "8f", 0.1282, 0.1763, 0.088], ["N", "8f", 0.2281, 0.2259, 0.6163], ["N", "8f", 0.2335, 0.033, 0.1223], ["N", "8f", 0.2354, 0.4021, 0.13]], "relaxed_in": "r²SCAN", "starting_structure": "a calculated one from the Materials Project"}, "values": {"gap_slope_with_pressure_meV_per_GPa": -15.1, "gap_slope_with_log_volume_eV": 1.66, "least_direct_gap_slope_with_log_volume_eV": 1.46, "hydrostatic_bulk_modulus_GPa": 110}, "ground_state": {"method": "r²SCAN", "program": "dft", "energy_above_hull_meV_per_atom": 0, "band_gap_eV": 2.86, "magnetic_order": "none"}, "notes_on_the_results": {"notes": ["With 2% less and more volume (steps of 0.02 in ln V), and the shape and atoms relaxed, the pressure changes by +2.30 and −2.10 GPa, which is a bulk modulus of 110 GPa. Each 1% of volume changes a by 0.41%, b by 0.14% and c by 0.44%, and the angles too.", "The r²SCAN gap changes by −33 meV when squeezed and by +33 meV when stretched, so dE/d ln V is 1.66 eV and dE/dP is −15.1 meV per GPa.", "The least direct gap changes by −29 meV when squeezed and by +29 meV when stretched, so its dE/d ln V is 1.46 eV and its dE/dP is −13.2 meV per GPa."]}, "run_times": {"this_property": ["r²SCAN relaxation in a fixed cell, 7 runs (44 atoms, 80 k-points): from 40 s (4 steps) to 80 s (6 steps) on 16 vCPUs (AMD EPYC), summing to 6.3 min.", "r²SCAN single point with band energies, 3 runs (44 atoms, 20 k-points): from 13 s (bands at 27 k-points) to 30 s (bands at 54 k-points) on 16 vCPUs (AMD EPYC), summing to 57 s.", "Together these used 1.9 vCPU-hours."]}}